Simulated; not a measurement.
{"formula": "SrRhRuO6", "space_group": "P312", "property": "phonon spectrum", "method": {"name": "harmonic phonons by finite displacements in r²SCAN", "program": "The DFT code for the forces and phonopy 4.13 for the interpolation, with our own scripts for the force constants and sums", "known_error": "In our tests of r²SCAN on magnetic insulators, mostly with a U, the highest optical frequency at Γ, without any longitudinal shift, was typically 1% from the measured one and at worst 35% (17 crystals), and the entropy, which lacks the spins' part, up to 22% too low (4)."}, "notes": ["The force constants are from frozen waves at 4 distinct wavevectors, on a superlattice that is at least 10 Å across. The softest waves were calculated again with more k-points.", "The sums over the modes are given whether or not the crystal survives to each temperature, and leave out anharmonicity, thermal expansion and the spins' part.", "An instability between the calculated wavevectors could be missed, as could a weak one to a uniform strain.", "The Debye temperature is that of a Debye spectrum with the same mean frequency, and can lie far from the usual one, which rests on the sound waves.", "The dispersion's lines are in the reciprocal axes of the conventional cell, and run from Γ up to the wave that doubles the primitive cell. A point with * is interpolated, which is least sure for the lowest branches, and can make a real mode imaginary. Without the LO–TO splitting, its longitudinal modes may be too low at ζ = 0, and any interpolated point is less sure.", "The remaining notes are on the crystal's structure and ground state.", "The ground state leaves out spin–orbit coupling, which is strong on Rh and Ru, and can change or remove the moments, and with them the order and any gap.", "r²SCAN can choose the wrong magnetic order, or give one to a crystal that really has none."], "caution": "Some of these results are doubtful; see the notes after them.", "values": {"has_imaginary_modes": false, "highest_frequency_cm-1": 654, "optical_frequencies_at_gamma_cm-1": [119, 121, 121, 200, 220, 220, 238, 293, 293, 321, 332, 332, 466, 466, 506, 506, 517, 532, 532, 560, 586, 586, 607, 654], "frequencies_at_zone_boundary_cm-1": {"L": [34, 78, 104, 115, 123, 136, 191, 196, 215, 248, 254, 269, 279, 349, 356, 466, 466, 505, 523, 536, 559, 565, 570, 586, 591, 601, 629], "M": [55, 80, 104, 107, 121, 125, 196, 199, 224, 244, 255, 277, 280, 343, 352, 464, 468, 501, 518, 529, 533, 556, 585, 586, 597, 621, 640], "A": [63, 63, 92, 104, 104, 150, 202, 202, 203, 248, 304, 304, 305, 333, 333, 475, 475, 511, 511, 519, 531, 531, 573, 573, 601, 615, 647]}, "dispersion_cm-1": {"(ζ, 0, 0)": {"ζ = 0": [0, 0, 0, 119, 121, 121, 200, 220, 220, 238, 293, 293, 321, 332, 332, 466, 466, 506, 506, 517, 532, 532, 560, 586, 586, 607, 654], "ζ = 1/4*": [31, 59, 102, 110, 120, 134, 172, 209, 218, 241, 283, 292, 299, 336, 338, 470, 474, 499, 506, 521, 536, 555, 557, 586, 591, 620, 645], "ζ = 1/2": [55, 80, 104, 107, 121, 125, 196, 199, 224, 244, 255, 277, 280, 343, 352, 464, 468, 501, 518, 529, 533, 556, 585, 586, 597, 621, 640]}, "(ζ, ζ, 0)": {"ζ = 0": [0, 0, 0, 119, 121, 121, 200, 220, 220, 238, 293, 293, 321, 332, 332, 466, 466, 506, 506, 517, 532, 532, 560, 586, 586, 607, 654], "ζ = 1/3*": [81, 84, 104, 111, 114, 127, 183, 205, 213, 254, 267, 286, 289, 308, 358, 443, 481, 514, 519, 521, 526, 551, 587, 588, 617, 622, 634], "ζ = 1/2": [55, 80, 104, 107, 121, 125, 196, 199, 224, 244, 255, 277, 280, 343, 352, 464, 468, 501, 518, 529, 533, 556, 585, 586, 597, 621, 640]}, "(0, 0, ζ)": {"ζ = 0": [0, 0, 0, 119, 121, 121, 200, 220, 220, 238, 293, 293, 321, 332, 332, 466, 466, 506, 506, 517, 532, 532, 560, 586, 586, 607, 654], "ζ = 1/4*": [40, 41, 66, 114, 115, 135, 202, 209, 212, 242, 297, 302, 314, 330, 335, 468, 473, 504, 510, 518, 531, 533, 579, 580, 581, 607, 654], "ζ = 1/2": [63, 63, 92, 104, 104, 150, 202, 202, 203, 248, 304, 304, 305, 333, 333, 475, 475, 511, 511, 519, 531, 531, 573, 573, 601, 615, 647]}}, "density_of_states": {"bin_width_cm-1": 40, "percent_of_modes": [0, 6, 10, 6, 6, 5, 8, 7, 7, 1, 0, 6, 8, 10, 11, 7, 1]}, "mean_frequency_cm-1": 354, "mean_frequency_by_element_cm-1": {"Sr": 115, "Rh": 254, "Ru": 252, "O": 427}, "debye_temperature_of_the_mean_frequency_K": 679, "widest_gap_cm-1": 73, "branch_groups": [{"branches": 9, "range_cm-1": [0, 225], "kinetic_energy_percent": {"Sr": 32, "O": 32, "Rh": 18, "Ru": 17}}, {"branches": 6, "range_cm-1": [236, 369], "kinetic_energy_percent": {"O": 68, "Ru": 16, "Rh": 14}}, {"branches": 2, "range_cm-1": [442, 490], "kinetic_energy_percent": {"O": 95}}, {"branches": 10, "range_cm-1": [499, 654], "kinetic_energy_percent": {"O": 91}}], "zero_point_energy_meV_per_atom": 65.8, "vibrational_free_energy_meV_per_atom": {"50 K": 66, "100 K": 64, "200 K": 54, "298 K": 37, "600 K": -52, "1000 K": -225}, "vibrational_entropy_J_per_K_mol_atoms": {"50 K": 1.7, "100 K": 5.5, "200 K": 13.3, "298 K": 20.2, "600 K": 35.1, "1000 K": 47.3}, "isochoric_heat_capacity_J_per_K_mol_atoms": {"50 K": 3.4, "100 K": 7.9, "200 K": 15.0, "298 K": 19.1, "600 K": 23.2, "1000 K": 24.3}, "isochoric_specific_heat_at_298_K_J_per_g_K": 0.443, "mean_on_site_force_constant_N_per_m": {"Sr": 76, "Rh": 553, "Ru": 534, "O": 198}, "rms_displacement_along_one_axis_at_298_K_Å": {"Sr": 0.095, "Rh": 0.073, "Ru": 0.074, "O": 0.097}, "rms_displacement_along_one_axis_at_0_K_Å": {"Sr": 0.043, "Rh": 0.033, "Ru": 0.033, "O": 0.058}, "rms_displacement_by_axis_at_298_K_Å": {"Sr": {"c": 0.08, "perpendicular to c": 0.101}, "Rh": {"c": 0.082, "perpendicular to c": 0.068}, "Ru": {"c": 0.085, "perpendicular to c": 0.068}, "O": {"c": 0.105, "perpendicular to c": 0.093}}}, "structure": {"cell": {"a": 5.214, "c": 5.233}, "sites": [["Sr", "1a", 0, 0, 0], ["Rh", "1d", "1/3", "2/3", 0.5], ["Ru", "1f", "2/3", "1/3", 0.5], ["O", "6l", 0.3868, 0.0049, 0.2975]], "relaxed_in": "r²SCAN", "starting_structure": "a calculated one from the Alexandria database"}, "ground_state": {"method": "r²SCAN", "program": "dft", "energy_above_hull_meV_per_atom": 28, "magnetic_order": "antiferromagnetic"}, "notes_on_the_results": {"notes": ["With so small a gap the electrons are smeared by 0.15 eV, as a metal's are, which can put some of them across it.", "The band gap in r²SCAN is too small for Born charges, so the LO–TO splitting is left out near Γ, and the top of each band of modes may be too low. So may the highest frequency, and any gap between the bands may be too wide or not be real.", "The zone's boundary is listed only where a wave doubles the cell. The softest mode there has 36% of its kinetic energy on Sr, 22% on O, 21% on Ru and 21% on Rh, and moves the atoms mostly perpendicular to c.", "The forces are those of its calculated antiferromagnetic order at 0 K.", "The remaining notes are on the crystal's structure and ground state.", "Without a U, the gap in r²SCAN of a compound with moments on an open d shell can be several times too narrow."]}, "run_times": {"this_property": ["r²SCAN single point, 62 runs (spin-polarised): from 22 s (18 atoms, 324 k-points) to 4.7 min (36 atoms, 384 k-points) on 16 vCPUs (AMD EPYC), summing to 2.0 h.", "phonopy, phonon spectrum and thermal properties from given force constants (9 atoms): 2 s on 4 vCPUs (AMD EPYC).", "phonopy, phonon density of states from given force constants (9 atoms): 2 s on 4 vCPUs (AMD EPYC).", "phonopy, phonon dispersion from given force constants (9 atoms): 1 s on 4 vCPUs (AMD EPYC).", "Together these used 32 vCPU-hours."]}}